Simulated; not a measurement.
{"formula": "La2Al2I", "space_group": "P6_3/mmc", "property": "relaxed structure and formation energy", "method": {"name": "r²SCAN+rVV10", "program": "dft", "known_error": "On compounds with a large volume per atom in our tests, it missed measured formation enthalpies by 0.06 eV per atom and volumes by 1.7% on average."}, "notes": ["A learned potential took the relaxation's first steps, and DFT finished it. No distortion of lower symmetry was looked for, except any that an order of spins or orbitals brings, so the crystal may be unstable against one.", "The values with spin–orbit coupling rest on a further run, with no atom moved. All the others leave it out.", "The hull is built from a list of measured and predicted phases of these elements, in the same method. Most of those were relaxed by a learned potential and then loosely by DFT, which in a few left the potential's cell as it was.", "The states at the Fermi level are averaged over about 0.1 eV.", "The formation energy is relative to double hcp La, fcc Al and solid I₂.", "Our list of phases has no other structure of this formula, so none was compared."], "values": {"formation_energy_eV_per_atom": -0.934, "energy_above_hull_meV_per_atom": 0, "cohesive_energy_eV_per_atom": 4.41, "band_gap_eV": 0.0, "states_at_fermi_level_per_eV_per_atom": 0.36, "unenhanced_sommerfeld_coefficient_mJ_per_K2_per_mol_of_atoms": 0.85, "density_g_per_cm3": 5.19, "volume_Å3_per_atom": 29.36, "magnetic_order": "none", "formation_energy_with_spin_orbit_eV_per_atom": -0.929, "band_gap_with_spin_orbit_eV": 0.0, "states_at_fermi_level_with_spin_orbit_per_eV_per_atom": 0.36, "dimensions_of_bonding": 3, "is_polar": false, "nearest_neighbours_Å": {"Al–Al": 2.54, "La–Al": 3.22, "La–I": 3.43}, "neighbours": {"La": "6 Al (3 at 3.22 and 3 at 3.37 Å) and 3 I at 3.43 Å", "Al": "3 Al at 2.54 Å and 6 La (3 at 3.22 and 3 at 3.37 Å)", "I": "6 La at 3.43 Å [ILa₆ trigonal prism]"}, "lowest_mixture_of_other_formulas": [{"formula": "La4Al5I2", "space_group": "Cmmm", "share_of_atoms": 0.55, "formation_energy_eV_per_atom": -0.878, "structure_is_by_analogy": true}, {"formula": "La3Al2I2", "space_group": "C2/m", "share_of_atoms": 0.35, "formation_energy_eV_per_atom": -1.02, "structure_is_from": "the Materials Project"}, {"formula": "LaAl", "space_group": "Cmcm", "share_of_atoms": 0.1, "formation_energy_eV_per_atom": -0.467, "structure_is_from": "the Materials Project"}], "energy_above_that_mixture_meV_per_atom": -47}, "measured": ["Measured at an unlisted temperature: a = 4.372 Å and c = 17.605 Å (Mattausch et al., Zeitschrift für anorganische und allgemeine Chemie 627, 1523, 2001; COD 1535086). The relaxed volume is 0.8% larger. In the measured cell, the relaxed fractional coordinates put every atom within 0.02 Å of its measured place.", "Measured: volume 29.14 Å³/atom (diffraction)."], "structure": {"cell": {"a": 4.382, "c": 17.66}, "sites": [["La", "4e", 0, 0, 0.1192], ["Al", "4f", "1/3", "2/3", 0.5064], ["I", "2c", "1/3", "2/3", 0.25]], "relaxed_in": "r²SCAN+rVV10", "before_relaxation": {"source": "a measured one from the Crystallography Open Database", "space_group": "P6_3/mmc", "cell": {"a": 4.372, "c": 17.605}, "sites": [["La", "4e", 0, 0, 0.1198], ["Al", "4f", "1/3", "2/3", 0.506], ["I", "2c", "1/3", "2/3", 0.25]]}}, "notes_on_the_results": {"notes": ["The relaxed crystal is itself among the listed phases, one from the Materials Project, and the Materials Project or the COD lists a sample in its space group.", "No lower state came from starting with parallel spins."]}, "run_times": {"relaxation_and_ground_state": ["r²SCAN+rVV10 single point, 5 runs (10 atoms): from 13 s (128 k-points, light settings) to 62 s (54 k-points, spin-polarised) on 4 vCPUs (AMD EPYC), summing to 3.0 min.", "r²SCAN+rVV10 relaxation (10 atoms, 243 k-points, 7 steps): 44 s on 16 vCPUs (Intel Xeon).", "r²SCAN+rVV10 single point with band energies (10 atoms, 243 k-points, bands at 90 k-points): 7 s on 16 vCPUs (AMD EPYC).", "r²SCAN+rVV10 single point with density of states (10 atoms, 98 k-points, 784-point k-mesh for the density of states): 6 s on 16 vCPUs (AMD EPYC).", "r²SCAN+rVV10+SOC single point with density of states (10 atoms, 98 k-points, 784-point k-mesh for the density of states): 70 s on 16 vCPUs (AMD EPYC).", "Together these used 46 vCPU-minutes."]}}